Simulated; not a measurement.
{"material": "GaN with Sc on 8.33% of the cation sites, as a (0001) film at 0% biaxial strain", "wanted": "its permittivity, stiffness and piezoelectric constants", "series": ["GaN with 4 X on cation sites, in a cell of 48 formula units, as a film at 0% strain: the element X changes", "GaN with n Sc on cation sites, in a cell of 48 formula units, as a film at 0% strain: the number n changes", "GaN with 4 Sc on cation sites, in a cell of 48 formula units, as a film: the strain changes"], "method": "Plane-wave PAW DFT in our DFT code, at 0 K, in a neutral periodic cell of 48 formula units, Ga44Sc4N48, with a smooth cutoff centred at 570 eV (510 in HSE06). Structures were searched with the learned potential PET-MAD, and relaxed on the forces of r²SCAN+rVV10. The cations are in one fixed quasi-random arrangement. The film is a bulk cell with no surfaces, whose plane is held at this strain from the same composition's stress-free wurtzite phase (positive is tensile). Its height is free. Values in r²SCAN, PBEsol and LDA are each relaxed again in that functional, on its own lattice. Gaps are between the last filled and the first empty level on four k-points that include Γ, after a search for lower electronic states, and HSE06's are on the r²SCAN+rVV10 structures. Optical permittivities and Born charges are by perturbation theory, on k-points that our DFT code refines. The ions' harmonic response, the stiffness and the Berry phases are by finite differences on a shifted 2×2×2 k-mesh.", "definitions": "Permittivities are relative and at fixed strain, stiffnesses are at fixed field, and piezoelectric constants are the proper ones. All are those of one domain, with no part from moving walls, hopping defects or a change of phase. Axis 3 is c, from a cation to the anion that it bonds along c, and the tensors are averaged about it. d33f = e33/C33 and e31f = e31 − e33·C13/C33 are a clamped film's, kt² = e33²/(e33² + ε₀·ε33·C33), and the sound speed is the longitudinal one at open circuit. Stiffnesses are the slopes of the stress in the strained state, and C13 is that of σ3. The effective polar frequency is that at which one vibration with all the Born charges' strength would give the ions' part of the permittivity. The shifts are means along axis 3, for a field or a strain along it, and linearity is tested only there. Coordinations are Hoppe's effective ones.", "known_errors": ["Mean errors of r²SCAN+rVV10 against measurements at room temperature, with marks that were set beforehand: undoped wurtzites' stiffness, 5% on 15 values (mark 10%); undoped wurtzites' piezoelectric constants, 17% on 6 values (mark 20%); undoped wurtzites' static permittivity, 8% on 5 values (mark 15%); d33 in wurtzite alloys other than AlScN, 57% on 4 values (mark 30%), which misses; their gain in d33, 37% on 6 changes with doping (mark 50%); wurtzites' optical permittivity, 12% on 11 values (mark 10%) and 37% on 5 changes with doping (mark 50%), which misses.", "For GaN alone, the sizes were off by these amounts: static permittivity +0 to +1% (2 values); stiffness −2 to +5% (5 values); optical permittivity +1% (1 value).", "Most alloys' measured values are films' or resonators', and laboratories differ by up to about half, so that error may not all be the method's. Strained films, GaN's piezoelectric constants and hosts other than AlN, GaN and ZnO weren't checked against measurements.", "Against denser k-meshes, in three alloys, the semilocal permittivities, stiffnesses and e33 moved by 0.2% at most, and the shears' e by under 2%.", "In 8 polar cells VASP, along our DFT code's patterns of shifts, differed on average by 12.6% in the ions' part of ε33, 1.2% in e33 and 0.3% in C33.", "In 12 nitride alloys, the standard deviation between two or three quasi-random arrangements was 0 to 8% in e33, 1 to 12% in d33f and 0 to 5% in ε33."], "phases": {"wurtzite": {"static_permittivity_33": {"r²SCAN+rVV10": 11.1, "r²SCAN": 11.19, "PBEsol": 11.75, "LDA": 11.29}, "static_permittivity_11": {"r²SCAN+rVV10": 9.84, "r²SCAN": 9.9, "PBEsol": 10.41, "LDA": 10.04}, "optical_permittivity_33": {"r²SCAN+rVV10": 5.65, "r²SCAN": 5.64, "PBEsol": 6.14, "LDA": 5.97}, "optical_permittivity_11": {"r²SCAN+rVV10": 5.49, "r²SCAN": 5.48, "PBEsol": 5.95, "LDA": 5.79}, "e33_C_per_m2": {"r²SCAN+rVV10": 0.99, "r²SCAN": 0.92, "PBEsol": 0.95, "LDA": 1.02}, "e31_C_per_m2": {"r²SCAN+rVV10": -0.47, "r²SCAN": -0.44, "PBEsol": -0.46, "LDA": -0.49}, "e15_C_per_m2": {"r²SCAN+rVV10": -0.3, "r²SCAN": -0.27, "PBEsol": -0.29, "LDA": -0.31}, "d33f_pm_per_V": {"r²SCAN+rVV10": 2.8, "r²SCAN": 2.64, "PBEsol": 2.83, "LDA": 2.85}, "e31f_C_per_m2": {"r²SCAN+rVV10": -0.78, "r²SCAN": -0.71, "PBEsol": -0.75, "LDA": -0.81}, "thickness_coupling_kt2_percent": {"r²SCAN+rVV10": 2.7, "r²SCAN": 2.4, "PBEsol": 2.5, "LDA": 2.8}, "C33_GPa": {"r²SCAN+rVV10": 353, "r²SCAN": 350, "PBEsol": 335, "LDA": 357}, "C11_GPa": {"r²SCAN+rVV10": 339, "r²SCAN": 336, "PBEsol": 320, "LDA": 340}, "C12_GPa": {"r²SCAN+rVV10": 139, "r²SCAN": 134, "PBEsol": 130, "LDA": 141}, "C13_GPa": {"r²SCAN+rVV10": 109, "r²SCAN": 105, "PBEsol": 103, "LDA": 112}, "C44_GPa": {"r²SCAN+rVV10": 90, "r²SCAN": 91, "PBEsol": 85, "LDA": 89}, "sound_speed_along_c_km_per_s": {"r²SCAN+rVV10": 7.86, "r²SCAN": 7.84, "PBEsol": 7.66, "LDA": 7.81}, "gap_eV": {"r²SCAN+rVV10": 2.56, "r²SCAN": 2.56, "PBEsol": 2.1, "LDA": 2.34, "HSE06": 3.43}, "lattice_constants_A": {"r²SCAN+rVV10": [3.205, 5.188], "r²SCAN": [3.212, 5.199], "PBEsol": [3.21, 5.197], "LDA": [3.18, 5.151]}, "what_explains_them_in_r²SCAN+rVV10": {"c_over_a": 1.619, "mean_u": 0.3784, "least_and_most_buckling_of_a_column_A": [0.57, 0.65], "volume_per_cation_site_A3": 23.08, "density_g_per_cm3": 5.875, "by_element": {"Ga": {"coordination": 4.0, "bond_A": 1.948, "bader_charge_e": 1.66, "born_charge_11_33_e": [2.65, 2.78], "shift_against_N_pm_per_MV_per_cm": 0.24, "shift_against_N_pm_per_percent_of_strain": 0.81}, "Sc": {"coordination": 4.0, "bond_A": 2.063, "bader_charge_e": 1.9, "born_charge_11_33_e": [2.98, 3.24], "shift_against_N_pm_per_MV_per_cm": 0.34, "shift_against_N_pm_per_percent_of_strain": 2.45}, "N": {"coordination": 4.0, "bond_A": 1.955, "bader_charge_e": -1.68, "born_charge_11_33_e": [-2.68, -2.82]}}, "mean_stress_in_the_plane_GPa": 0.0, "effective_polar_frequency_11_33_per_cm": [552, 519], "ions'_part_of_the_permittivity_33": {"linear": 5.44, "between fields of ±1 MV/cm": 5.45}, "with_the_ions_clamped": {"e33_C_per_m2": -0.88, "C33_GPa": 435}, "ions'_part_of_e33_C_per_m2": {"linear": 1.87, "between strains of ±0.5%": 1.87}}}}, "changes": {"from": "GaN with Sc on 8.33% of the cation sites, stress-free", "the wurtzite phase's static permittivity along c": {"r²SCAN+rVV10": 0.0, "r²SCAN": 0.0, "PBEsol": 0.0, "LDA": 0.0, "methods_agree_on_the_sign": "too close to tell"}, "the wurtzite phase's e33, in C/m²": {"r²SCAN+rVV10": 0.0, "r²SCAN": 0.0, "PBEsol": 0.0, "LDA": 0.0, "methods_agree_on_the_sign": "too close to tell"}, "the wurtzite phase's d33 with its plane clamped, in pm/V": {"r²SCAN+rVV10": 0.0, "r²SCAN": 0.0, "PBEsol": 0.0, "LDA": 0.0, "methods_agree_on_the_sign": "too close to tell"}, "the wurtzite phase's thickness coupling kt², in %": {"r²SCAN+rVV10": -0.1, "r²SCAN": 0.0, "PBEsol": 0.0, "LDA": 0.0, "methods_agree_on_the_sign": "too close to tell"}, "the wurtzite phase's C33, in GPa": {"r²SCAN+rVV10": 0, "r²SCAN": 0, "PBEsol": 0, "LDA": 0, "methods_agree_on_the_sign": "too close to tell"}}, "r²SCAN+rVV10_structure_of_the_wurtzite_phase": {"cell_A": [[9.616, 0.0, 0.0], [0.0, 11.104, 0.0], [0.0, 0.0, 10.376]], "fractional_positions": {"Ga": "0.9996 0.0010 0.0002; 0.1659 0.2501 0.9995; 0.0008 0.1667 0.2506; 0.1623 0.4157 0.2485; 0.9969 0.9998 0.5006; 0.1631 0.2509 0.5005; 0.9999 0.1670 0.7500; 0.1648 0.4174 0.7519; 0.9992 0.5003 0.0001; 0.1655 0.7497 0.0001; 0.0014 0.6669 0.2505; 0.1630 0.9158 0.2482; 0.9963 0.4991 0.5007; 0.1625 0.7517 0.5004; 0.0002 0.6661 0.7498; 0.1647 0.9166 0.7529; 0.3327 0.0001 0.0017; 0.5002 0.2485 0.0021; 0.3313 0.1694 0.2488; 0.5027 0.4122 0.2501; 0.5034 0.2472 0.4985; 0.3322 0.1638 0.7518; 0.3325 0.5006 0.0046; 0.4978 0.7514 0.9977; 0.3310 0.6718 0.2490; 0.5008 0.9184 0.2483; 0.5031 0.7517 0.5026; 0.3306 0.6688 0.7510; 0.5005 0.9171 0.7521; 0.6676 0.0001 0.0001; 0.8337 0.2493 0.0002; 0.6680 0.1653 0.2501; 0.8349 0.4131 0.2503; 0.6707 0.9988 0.5002; 0.8335 0.2493 0.5001; 0.6682 0.1631 0.7501; 0.8363 0.4161 0.7508; 0.6677 0.4975 0.0005; 0.8364 0.7517 0.9988; 0.8360 0.9189 0.2501; 0.6725 0.4999 0.5014; 0.8342 0.7504 0.5021; 0.6696 0.6687 0.7514; 0.8349 0.9171 0.7507", "Sc": "0.3328 0.0000 0.4956; 0.5002 0.4153 0.7481; 0.3307 0.5021 0.4904; 0.6670 0.6672 0.2460", "N": "0.0003 0.0024 0.1878; 0.1653 0.2506 0.1870; 0.9990 0.1652 0.4393; 0.1537 0.4126 0.4348; 0.0001 0.0010 0.6894; 0.1669 0.2504 0.6899; 0.0000 0.1669 0.9382; 0.1664 0.4171 0.9410; 0.9981 0.5007 0.1879; 0.1648 0.7499 0.1874; 0.9987 0.6649 0.4395; 0.1549 0.9137 0.4350; 0.0001 0.4997 0.6893; 0.1647 0.7517 0.6893; 0.0003 0.6660 0.9377; 0.1658 0.9166 0.9413; 0.3315 0.0014 0.1923; 0.5004 0.2467 0.1896; 0.3319 0.1772 0.4355; 0.5115 0.4125 0.4397; 0.3317 0.9976 0.6957; 0.5003 0.2383 0.6860; 0.3329 0.1667 0.9406; 0.4984 0.4161 0.9477; 0.3333 0.5006 0.1962; 0.4911 0.7556 0.1837; 0.3331 0.6805 0.4361; 0.5113 0.9139 0.4356; 0.3246 0.5049 0.6894; 0.5001 0.7502 0.6919; 0.3320 0.6665 0.9397; 0.5002 0.9181 0.9400; 0.6682 0.9999 0.1879; 0.8346 0.2478 0.1887; 0.6693 0.1641 0.4382; 0.8339 0.4147 0.4385; 0.6682 0.9975 0.6891; 0.8331 0.2496 0.6889; 0.6670 0.1665 0.9389; 0.8342 0.4155 0.9387; 0.6684 0.4901 0.1870; 0.8435 0.7557 0.1857; 0.6679 0.6661 0.4458; 0.8341 0.9156 0.4387; 0.6769 0.5045 0.6889; 0.8355 0.7517 0.6906; 0.6673 0.6667 0.9423; 0.8339 0.9177 0.9384"}}, "run_times": ["one phase's search with PET-MAD, and its r²SCAN+rVV10 relaxations in our DFT code (96 atoms): 119 s on 4 vCPUs (AMD EPYC).", "one phase's search with PET-MAD, and its r²SCAN+rVV10 relaxations in our DFT code (96 atoms): 130 s on 8 vCPUs (AMD EPYC).", "one phase's r²SCAN+rVV10 relaxations in our DFT code as a clamped film, with starts and steps from PET-MAD (96 atoms): 154 s on 8 vCPUs (AMD EPYC).", "r²SCAN+rVV10 relaxations and responses to fields and strains, for 1 phase, in our DFT code (96 atoms): 127 s on one H200.", "the phases relaxed again in r²SCAN, in our DFT code, with steps from PET-MAD (96 atoms): 106 s on 8 vCPUs (AMD EPYC).", "r²SCAN relaxations and responses to fields and strains, for 1 phase, in our DFT code (96 atoms): 74 s on one H200.", "the phases relaxed again in PBEsol, in our DFT code, with steps from PET-MAD (96 atoms): 69 s on 8 vCPUs (AMD EPYC).", "PBEsol relaxations and responses to fields and strains, for 1 phase, in our DFT code (96 atoms): 73 s on one H200.", "the phases relaxed again in LDA, in our DFT code, with steps from PET-MAD (96 atoms): 72 s on 8 vCPUs (AMD EPYC).", "LDA relaxations and responses to fields and strains, for 1 phase, in our DFT code (96 atoms): 50 s on one H200.", "HSE06 single points in our DFT code, with a search for lower electronic states (96 atoms): 11 s on one H200."]}